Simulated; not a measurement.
{"formula": "NaLiPb2Br6", "space_group": "R3", "property": "refractive index and optical absorption", "method": {"name": "r²SCAN with spin–orbit coupling, by independent particles, with the shift that would give HSE06's gap without the coupling, and without excitons, local fields or phonons", "program": "dft", "known_error": "In our tests it missed 15 measured gaps of compounds of Tl, Pb or Bi by 0.4 eV on average, mostly too low, and eight refractive indices were 4% too high."}, "notes": ["Each transition is smeared by 0.1 eV, which limits how well an onset is placed.", "If this is a halide perovskite, its gap with the coupling is far too narrow: in our tests by 0.5 eV with germanium, and in static cubic cells by 1.1 to 2.1 with tin and 1.5 with lead.", "The remaining notes are on the crystal's structure and ground state.", "Without spin–orbit coupling, the gap in r²SCAN+rVV10 of a halide of Tl or Pb is typically about 10% too narrow.", "With spin–orbit coupling a gap in r²SCAN+rVV10 is usually too narrow, so it needn't be nearer the real one than the gap without."], "values": {"refractive_index_at_long_wavelengths": 2.11, "electronic_permittivity": 4.44, "refractive_index_at_589_nm": 2.23, "refractive_index_at_589_nm_by_polarisation": {"across c": 2.25, "along c": 2.2}, "birefringence_at_long_wavelengths": 0.04, "birefringence_at_589_nm": 0.051, "abbe_number": 10, "onset_of_direct_absorption_at_1_per_μm_eV": 3.11, "onset_above_band_gap_eV": 0.05, "onset_of_direct_absorption_at_10_per_μm_eV": 3.44, "direct_absorption_at_589_nm_per_μm": 0, "efficiency_of_an_ideal_solar_cell_0.5_μm_thick_by_direct_absorption_percent": 3.2}, "structure": {"cell": {"a": 7.374, "c": 19.492}, "sites": [["Na", "3a", 0, 0, 0], ["Li", "3a", 0, 0, 0.4992], ["Pb", "3a", 0, 0, 0.3018], ["Pb", "3a", 0, 0, 0.8038], ["Br", "9b", 0.0465, 0.3336, 0.5712], ["Br", "9b", 0.0549, 0.6986, 0.0748]], "relaxed_in": "r²SCAN+rVV10", "starting_structure": "a calculated one from the Alexandria database"}, "ground_state": {"method": "r²SCAN+rVV10", "program": "dft", "energy_above_hull_meV_per_atom": 31, "magnetic_order": "none"}, "notes_on_the_results": {"notes": ["Every transition is moved up by 0.40 eV, which without the coupling would make the least direct gap 4.19 eV, as in HSE06. The coupling narrows r²SCAN's least direct gap by 1.09 eV, to 2.71 eV, which the shift makes 3.11 eV. It narrows r²SCAN's band gap by 0.99 eV, and the same change turns the 4.05 eV in HSE06 into 3.05 eV.", "The polarisations' onsets lie close together: their spread, from where one reaches 1 per μm to where all do, is 0.03 eV.", "Up to 10 eV, the mean ε₂, smoothed by 0.1 eV, has peaks of 3.7 at 3.7 eV, 5.3 at 4.4 eV, 5.0 at 5.1 eV and 5.3 at 6.1 eV.", "Sunlight (AM1.5G) offers 1.6 mA/cm² above the band gap of 3.05 eV, of which a film 500 nm thick on a mirror, with no reflection at its front, absorbs 1.3 by direct transitions. With only the radiative loss of a perfect absorber with that gap, a film's efficiency would be 3.2%.", "Without the coupling, by the same functional and shift, absorption would reach 1 per μm at 4.19 eV, which is 0.14 eV above its band gap of 4.05 eV; the index at 589 nm would be 2.15; the Abbe number would be 16.0; a film's efficiency would be 0.0%."]}, "run_times": {"this_property": ["r²SCAN single point, 2 runs (10 atoms): 7 s (3×3×3 k-mesh) and 18 s (5×5×5 k-mesh) on 4 vCPUs (Intel Xeon).", "r²SCAN single point with band energies, 4 runs (10 atoms, 3×3×3 k-mesh): from 14 s (bands at 12 k-points) to 21 s (bands at 41 k-points) on 4 vCPUs (Intel Xeon), summing to 64 s.", "HSE06 single point with band energies (10 atoms, 16 k-points, bands at 4 k-points): 37 s on 16 vCPUs (Intel Xeon).", "r²SCAN+SOC single point with band energies (10 atoms, 3×3×3 k-mesh, with a search for the band edges over many further k-points): 12 s on 16 vCPUs (Intel Xeon).", "r²SCAN+SOC single point with independent-particle optics (10 atoms, 4×4×4 k-mesh, 12×12×12 k-mesh for the optics, 190 bands): 9.5 min on 16 vCPUs (Intel Xeon).", "r²SCAN single point with independent-particle optics (10 atoms, 4×4×4 k-mesh, 12×12×12 k-mesh for the optics, 95 bands): 97 s on 16 vCPUs (Intel Xeon).", "r²SCAN single point with independent-particle optics (10 atoms, 4×4×4 k-mesh, 95 bands, k·p interpolation between the k-points): 57 s on 4 vCPUs (Intel Xeon).", "Together these used 3.3 vCPU-hours."]}}